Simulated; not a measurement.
{"formula": "Cs8Ni3O8", "space_group": "C2/m", "property": "magnetic ordering temperature, exchange couplings and magnons", "method": {"name": "r²SCAN+U+rVV10 (U = 2.4 eV on Ni) fit to collinear orders' energies, with a classical Monte Carlo", "program": "The DFT code and UppASD 6.0.2", "known_error": "On oxides and fluorides with a U it was mostly too low, and came within a quarter of the measured ordering temperature for 7 of 9 in our first test but only 1 of 11 in a second, where it gave 0.1 to 2 times the measured one, and it was far too high for a ferromagnetic iodide."}, "notes": ["These values belong to the calculated collinear order, which may well not be the real one, and another order would have others.", "The couplings are from the energies of collinear orders, with the relaxed crystal held. 21 runs were made, in cells of up to 38 atoms. The k-meshes have 12 to 24 points.", "The model leaves out anisotropy, which can hold a collinear order against a small gain.", "The Curie–Weiss temperature is much rougher than an ordering temperature, and can have the wrong sign where couplings compete.", "A coupling's neighbours are the number of such pairs that an atom of its first site has, on average.", "With a U the couplings and magnons may still be too strong. Classical spins order too low, which can hide that in the temperature.", "An element's sites are numbered as they come in the structure.", "The remaining notes are on the crystal's structure and ground state.", "In our tests on oxides, the gap in r²SCAN with a U missed measured ones by 0.5 eV on average, and was about as often too wide as too narrow.", "r²SCAN+U+rVV10 can choose the wrong magnetic order, or give one to a crystal that really has none."], "structure": {"cell": {"a": 20.298, "b": 5.989, "c": 8.324, "beta": 105.34}, "sites": [["Cs", "4i", 0.1048, 0, 0.4714], ["Cs", "4i", 0.1687, 0, 0.9662], ["Cs", "4i", 0.3057, 0, 0.7042], ["Cs", "4i", 0.4786, 0, 0.2518], ["Ni", "2a", 0, 0, 0], ["Ni", "4i", 0.3117, 0, 0.2925], ["O", "4i", 0.015, 0, 0.8101], ["O", "4i", 0.2327, 0, 0.3395], ["O", "4i", 0.3259, 0, 0.0955], ["O", "4i", 0.3873, 0, 0.4675]], "relaxed_in": "r²SCAN+U+rVV10 (U = 2.4 eV on Ni)", "starting_structure": "a calculated one from the Alexandria database"}, "values": {"neel_temperature_K": null, "mean_field_temperature_K": null, "curie_weiss_temperature_K": -5.1, "model_keeps_the_order": false, "magnon_bandwidth_meV": null, "mean_spins_with_what_they_induce_μB": {"Ni1": 2.0, "Ni2": 3.0}, "chief_couplings": [{"pair": "Ni2–Ni2", "distance_Å": 5.64, "neighbours": 2, "spins": "half opposed", "J_meV": 0.1}, {"pair": "Ni2–Ni2", "distance_Å": 5.7, "neighbours": 2, "spins": "half opposed", "J_meV": -0.04}, {"pair": "Ni2–Ni2", "distance_Å": 5.99, "neighbours": 2, "spins": "opposed", "J_meV": -0.6}, {"pair": "Ni2–Ni2", "distance_Å": 7.51, "neighbours": 1, "spins": "opposed", "J_meV": -0.77}, {"pair": "Ni2–Ni2", "distance_Å": 8.32, "neighbours": 2, "spins": "parallel", "J_meV": -0.03}, {"pair": "Ni1–Ni2", "distance_Å": 5.87, "neighbours": 4, "spins": "half opposed", "J_meV": 0.09}, {"pair": "Ni1–Ni2", "distance_Å": 6.15, "neighbours": 2, "spins": "parallel", "J_meV": 0.3}, {"pair": "Ni1–Ni2", "distance_Å": 6.81, "neighbours": 4, "spins": "half opposed", "J_meV": 0.04}, {"pair": "Ni1–Ni1", "distance_Å": 5.99, "neighbours": 2, "spins": "opposed", "J_meV": -0.97}]}, "ground_state": {"method": "r²SCAN+U+rVV10", "program": "dft", "energy_above_hull_meV_per_atom": 19, "magnetic_order": "antiferromagnetic"}, "notes_on_the_results": {"notes": ["They are fitted to E = −Σ J e·e over pairs of unit vectors, so a positive J favours parallel spins. There are 11 couplings, out to 8.6 Å, which take in those of longer bonds. Of the couplings, 2 are too small to tell from none, and taken as none. The fit misses the energies by 0.02 meV per spin, where those energies span 2.5 meV per spin.", "All of one atom's couplings add up to: Ni1 +2.54, Ni2 +2.21 meV. In such a sum each counts as positive where it favours this order. In the model, parallel spins lie 1.8 meV per spin above this order, with the structure held.", "Cooled in UppASD, the model ends in a spiral or canted state, 0.03 meV per spin below this order. That gain is 2.8% of the cooled state's energy. In that state the Ni1–Ni2 pairs at 5.87 Å that are opposed in this order have a mean cosine of 0.00, and the Ni1–Ni2 pairs at 5.87 Å that are parallel in this order have a mean cosine of 0.00.", "In a classical Monte Carlo (UppASD) the cooled state orders at 4.6 K, against 9.2 K in mean field. Since that state isn't the collinear order that was calculated, neither of its temperatures is given as a value.", "With the same couplings, quantum spins that all had one S would have mean-field and Curie–Weiss temperatures (S + 1)/S times as large as these classical ones. But the model's moments differ in size, and if the real spins do too, no such factor holds."]}, "run_times": {"this_property": ["r²SCAN+U+rVV10 single point, 21 runs (spin-polarised): from 10 s (19 atoms, 24 k-points) to 67 s (38 atoms, 12 k-points) on 16 vCPUs, summing to 8.6 min.", "UppASD, classical Heisenberg Monte Carlo temperature scan with the model's ground state (6 spins and 40 couplings per cell, supercells of some thousands of spins): 34 s on 16 vCPUs (AMD EPYC).", "Together these used 2.4 vCPU-hours."]}}